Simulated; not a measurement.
{"formula": "Pt2Cu2Ge", "space_group": "R-3m", "property": "relaxed structure and formation energy", "method": {"name": "r²SCAN", "program": "our DFT code", "known_error": "On alloys and other crystals with few anions or none in our tests, it missed measured formation enthalpies by 0.05 eV per atom and volumes by 1.5% on average. Its competing phases and elements may have used any of our builds. Put on one zero, their energies agreed within 0.13 meV per atom in nine of ten, but about one magnetic run in fifty ended in another state."}, "notes": ["A learned potential took the relaxation's first steps, and DFT finished it. No distortion of lower symmetry was looked for, except any that an order of spins or orbitals brings, so the crystal may be unstable against one.", "The values with spin–orbit coupling rest on a further run, with no atom moved. All the others leave it out. In our tests on six compounds, our DFT code and VASP differed by 0.01 eV per atom on average in the coupling's effect on the formation energy.", "The hull is built from a list of measured and predicted phases of these elements, in the same method. Most of those were relaxed by a learned potential and then loosely by DFT, which in a few left the potential's cell as it was.", "In our tests the cohesive energies of 22 transition metals missed by 0.4 eV per atom on average, and a compound carries its elements' errors in proportion.", "The states at the Fermi level are averaged over about 0.1 eV.", "The formation energy is relative to fcc Pt, fcc Cu and diamond Ge.", "Our list of phases has no other structure of this formula, so none was compared."], "structure": {"cell": {"a": 4.132, "c": 13.924}, "sites": [["Pt", "6c", 0, 0, 0.3968], ["Cu", "6c", 0, 0, 0.1818], ["Ge", "3a", 0, 0, 0]], "relaxed_in": "r²SCAN", "before_relaxation": {"source": "a calculated one from the Alexandria database", "space_group": "R-3m", "cell": {"a": 4.184, "c": 14.017}, "sites": [["Pt", "6c", 0, 0, 0.3969], ["Cu", "6c", 0, 0, 0.1829], ["Ge", "3a", 0, 0, 0]]}}, "values": {"formation_energy_eV_per_atom": -0.246, "energy_above_hull_meV_per_atom": 51, "cohesive_energy_eV_per_atom": 4.85, "band_gap_eV": 0.0, "states_at_fermi_level_per_eV_per_atom": 0.19, "unenhanced_sommerfeld_coefficient_mJ_per_K2_per_mol_of_atoms": 0.46, "density_g_per_cm3": 14.27, "volume_Å3_per_atom": 13.72, "magnetic_order": "none", "formation_energy_with_spin_orbit_eV_per_atom": -0.22, "band_gap_with_spin_orbit_eV": 0.0, "states_at_fermi_level_with_spin_orbit_per_eV_per_atom": 0.2, "dimensions_of_bonding": 3, "is_polar": false, "nearest_neighbours_Å": {"Cu–Cu": 2.42, "Cu–Ge": 2.53, "Pt–Ge": 2.54}, "neighbours": {"Pt": "3 Ge at 2.54 Å, 7 Cu (3 at 2.68, 3 at 2.90 and 1 at 2.99 Å) and 4 Pt (1 at 2.87 and 3 at 2.97 Å)", "Cu": "3 Cu at 2.42 Å, 1 Ge at 2.53 Å and 7 Pt (3 at 2.68, 3 at 2.90 and 1 at 2.99 Å)", "Ge": "2 Cu at 2.53 Å and 6 Pt at 2.54 Å"}, "lowest_mixture_of_other_formulas": [{"formula": "PtCu3", "space_group": "Pm-3m", "share_of_atoms": 0.4, "formation_energy_eV_per_atom": -0.158, "structure_is_from": "the Materials Project"}, {"formula": "Pt2CuGe", "space_group": "Cmcm", "share_of_atoms": 0.4, "formation_energy_eV_per_atom": -0.348, "structure_is_by_analogy": true}, {"formula": "PtGe", "space_group": "Pnma", "share_of_atoms": 0.2, "formation_energy_eV_per_atom": -0.471, "structure_is_from": "the Materials Project"}], "energy_above_that_mixture_meV_per_atom": 51}, "notes_on_the_results": {"notes": ["No lower state came from starting with parallel spins."]}, "run_times": {"relaxation_and_ground_state": ["The learned potential PET-MAD, first guess at the structure, which DFT may not use (5 atoms): 12 s on 4 vCPUs (AMD EPYC).", "Our DFT code, r²SCAN single point, 5 runs (5 atoms): from 6 s (675 k-points, light settings) to 14 s (1,600 k-points) on 4 vCPUs (AMD EPYC), summing to 45 s.", "Our DFT code, r²SCAN relaxation (5 atoms, 675 k-points, 6 steps): 13 s on 4 vCPUs (AMD EPYC).", "Our DFT code, r²SCAN single point with band energies (5 atoms, 675 k-points, bands at 366 k-points): 19 s on 4 vCPUs (AMD EPYC).", "Our DFT code, r²SCAN single point with density of states (5 atoms, 245 k-points, 1,960-point k-mesh for the density of states): 13 s on 4 vCPUs (AMD EPYC).", "Our DFT code, r²SCAN+SOC single point with density of states (5 atoms, 245 k-points, 1,960-point k-mesh for the density of states): 13 s on 16 vCPUs (AMD EPYC).", "Together these used 10 vCPU-minutes."]}}